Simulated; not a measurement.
{"formula": "ZrBeCd", "space_group": "Cmcm", "property": "plasma frequency and Fermi velocity", "method": {"name": "r²SCAN", "program": "The DFT code and BoltzTraP2 26.3.1", "known_error": "In our tests on 28 metals, its plasma frequencies missed the measured ones by 13% in the median and were mostly too high, most of all in the magnets Fe and FeSn, at 1.7 and 2.6 times the measured."}, "notes": ["BoltzTraP2 interpolated the bands from 308 irreducible k-points. The sums over the Fermi surface are at 300 K, without spin–orbit coupling. The plasma frequency is Drude's, unscreened. All electrons are taken to have one mean free path λ, which isn't calculated. Correlations that make electrons heavier are left out."], "structure": {"cell": {"a": 3.797, "b": 15.697, "c": 3.506}, "sites": [["Zr", "4c", 0, 0.0837, 0.25], ["Be", "4c", 0, 0.4623, 0.25], ["Cd", "4c", 0, 0.2981, 0.25]], "relaxed_in": "r²SCAN", "starting_structure": "a calculated one from the Open Quantum Materials Database"}, "values": {"plasma_frequency_eV": 3.26, "rms_fermi_velocity_1e5_m_per_s": 4.45, "resistivity_times_mean_free_path_1e-16_ohm_m2": 21.7, "lowest_plasma_frequency_eV": 1.87, "highest_plasma_frequency_eV": 4.01, "resistivity_times_mean_free_path_along_best_axis_1e-16_ohm_m2": 13.9, "resistivity_times_mean_free_path_along_worst_axis_1e-16_ohm_m2": 65.2}, "ground_state": {"method": "r²SCAN", "program": "dft", "energy_above_hull_meV_per_atom": 7, "magnetic_order": "none"}, "notes_on_the_results": {"notes": ["The plasma frequency is 4.01 eV along a, 3.51 along c and 1.87 along b, with a root mean square of 3.26. On their own k-mesh, these sums have 0.36 states per eV and atom at the Fermi level.", "The resistivity times λ is 13.9 × 10⁻¹⁶ Ω m² along a, 19.7 along c and 65.2 along b, with a harmonic mean of 21.7."]}, "run_times": {"this_property": ["r²SCAN single point with band energies (6 atoms, 432 k-points, bands at 132 k-points): 18 s on 4 vCPUs (Intel Xeon).", "r²SCAN single point with band energies, 2 runs (6 atoms, 432 k-points): 7 s (bands at 320 k-points) and 8 s (bands at 308 k-points) on 16 vCPUs (Intel Xeon).", "BoltzTraP2, band interpolation and Boltzmann transport, 2 runs (6 atoms, 5 bands): 3 s (132 irreducible k-points) and 3 s (308 irreducible k-points) on 4 vCPUs (Intel Xeon).", "Together these used 5.6 vCPU-minutes."]}}